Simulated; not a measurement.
{"formula": "VCrC", "space_group": "P2_1/c", "property": "relaxed structure and formation energy", "method": {"name": "r²SCAN", "program": "dft", "known_error": "On magnetic metals in our tests, it missed measured formation enthalpies by 0.08 eV per atom and volumes by 2% on average. Its competing phases and elements may have used one too. Put on one zero, their energies agreed within 0.13 meV per atom in nine of ten, but about one magnetic run in fifty ended in another state."}, "notes": ["A learned potential took the relaxation's first steps, and DFT finished it. No distortion of lower symmetry was looked for, except any that an order of spins or orbitals brings, so the crystal may be unstable against one.", "The hull is built from a list of measured and predicted phases of these elements, in the same method. Most of those were relaxed by a learned potential and then loosely by DFT, which in a few left the potential's cell as it was.", "In our tests the cohesive energies of 22 transition metals missed by 0.4 eV per atom on average, and a compound carries its elements' errors in proportion.", "The states at the Fermi level are averaged over about 0.1 eV.", "The formation energy is relative to bcc V, antiferromagnetic bcc Cr and graphite.", "r²SCAN puts the magnetic metals Cr, Fe and Co too low in energy beside many of their compounds, so one that has been made can seem unstable, most of all where that element is among its competing phases. In our tests, the formation energies of CoSb, Co₂P, Zr₂Co, HfCo₂, FeGe, FeSi and Cr₃Si lay about 0.1 to 0.2 eV per atom above measured ones, but those of Pt's alloys with Cr or Fe (CrPt₃, FePt, FePt₃ and Fe₃Pt) lay about as far below.", "r²SCAN can give a metal moments that are too large, or that the real one lacks, and can choose the wrong order."], "structure": {"cell": {"a": 4.444, "b": 4.983, "c": 7.106, "beta": 127.13}, "sites": [["V", "4e", 0.1269, 0.0801, 0.3828], ["Cr", "4e", 0.3614, 0.5744, 0.6156], ["C", "4e", 0.3734, 0.7512, 0.3714]], "relaxed_in": "r²SCAN", "before_relaxation": {"source": "a calculated one from the Alexandria database", "space_group": "P2_1/c", "cell": {"a": 4.442, "b": 4.953, "c": 7.088, "beta": 126.93}, "sites": [["V", "4e", 0.1261, 0.0794, 0.3826], ["Cr", "4e", 0.3568, 0.5756, 0.6138], ["C", "4e", 0.3761, 0.7474, 0.3713]]}}, "values": {"formation_energy_eV_per_atom": -0.283, "energy_above_hull_meV_per_atom": 121, "cohesive_energy_eV_per_atom": 5.54, "band_gap_eV": 0.0, "states_at_fermi_level_per_eV_per_atom": 0.42, "unenhanced_sommerfeld_coefficient_mJ_per_K2_per_mol_of_atoms": 1.0, "density_g_per_cm3": 6.09, "volume_Å3_per_atom": 10.45, "magnetic_order": "antiferromagnetic", "kind_of_order_is_decided_in_this_method": true, "net_moment_μB_per_formula_unit": 0.0, "dimensions_of_bonding": 3, "is_polar": false, "nearest_neighbours_Å": {"Cr–C": 1.97, "V–C": 2.0}, "neighbours": {"V": "3 C (2 at 2.00 and 1 at 2.02 Å), 4 V (1 at 2.64, 1 at 2.78 and 2 at 2.91 Å) and 8 Cr at 2.77 to 2.85 Å", "Cr": "3 C (1 at 1.97, 1 at 1.98 and 1 at 1.99 Å), 4 Cr (1 at 2.68, 1 at 2.69 and 2 at 2.92 Å) and 8 V at 2.77 to 2.85 Å", "C": "3 Cr (1 at 1.97, 1 at 1.98 and 1 at 1.99 Å) and 3 V (2 at 2.00 and 1 at 2.02 Å) [CCr₃V₃ octahedron, angles 86 to 95°]"}, "lowest_mixture_of_other_formulas": [{"formula": "V6C5", "space_group": "P3_112", "share_of_atoms": 0.611, "formation_energy_eV_per_atom": -0.662, "structure_is_from": "the Materials Project"}, {"formula": "Cr", "share_of_atoms": 0.25}, {"formula": "Cr3C2", "space_group": "Pnma", "share_of_atoms": 0.139, "formation_energy_eV_per_atom": -0.004, "structure_is_from": "the Materials Project"}], "energy_above_that_mixture_meV_per_atom": 121}, "notes_on_the_results": {"notes": ["Another structure of this formula, one from the Materials Project in space group P2_12_12, lies 7 meV per atom above the crystal."]}, "run_times": {"relaxation_and_ground_state": ["The learned potential PET-OMat, first guess at the structure, which DFT may not use (12 atoms): 8 s on 4 vCPUs (AMD EPYC).", "r²SCAN single point, 3 runs (12 atoms): from 16 s (360 k-points, light settings) to 18 s (72 k-points, spin-polarised) on 4 vCPUs (AMD EPYC), summing to 51 s.", "r²SCAN single point, 18 runs (spin-polarised): from 11 s (12 atoms, 360 k-points, light settings) to 41 s (24 atoms, 192 k-points, light settings) on 16 vCPUs (AMD EPYC), summing to 7.1 min.", "r²SCAN relaxation, 8 runs (spin-polarised): from 24 s (12 atoms, 300 k-points, 7 steps) to 60 s (24 atoms, 160 k-points, 8 steps) on 16 vCPUs (AMD EPYC), summing to 4.9 min.", "r²SCAN single point, 7 runs (spin-polarised, light settings): from 29 s (12 atoms, 336 k-points) to 4.6 min (12 atoms, 360 k-points) on 16 vCPUs (AMD EPYC), summing to 13 min.", "r²SCAN single point with band energies (24 atoms, 336 k-points, bands at 272 k-points, spin-polarised): 72 s on 16 vCPUs (AMD EPYC).", "Together these used 7.1 vCPU-hours."]}}